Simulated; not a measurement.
{"formula": "La4Ti9Si4O30", "space_group": "C2/m", "property": "orbital make-up of the electronic states", "method": {"name": "r²SCAN+U (U = 1.4 eV on Ti), with Löwdin's projections of the states", "program": "our DFT code", "known_error": "In our tests on eleven compounds of Cr to Ni, VASP's U, which acts on other orbitals than our DFT code's, gave the d states 1 to 9 points more of the valence edge, in one made the lowest empty state another band's, and moved the d states' centre up by up to 0.4 eV and the anion's p down by up to 0.6 in the five where those were compared, while another choice of orbitals often changes a share by 10 to 60% of itself."}, "notes": ["Our DFT code projects the states on free atoms' orbitals, made orthogonal by Löwdin's method, and our own script averages over energy, so counts and shares are approximate.", "A shell's centre is the mean energy of the middle 80% of its filled states, over all its element's atoms, and its marks are the means around their 10% and 90% points. Its count includes its share of the bonds, so a formally empty shell has one too.", "What a shell has below the lowest energy that is counted, as in the 2s bands of N, O and F, is left out, so its count can be short.", "Energies are from the Fermi level, and states are counted down to −12 eV. A shell may have gaps between its marks, so its centre is a mean and needn't be a level. Weight in a distant band can pull a mark far out, and the centre too.", "The U lowers the filled states of the shell that it acts on and raises the empty ones, so these figures depend on its size.", "Densities of states are of both spins, and are converged to about 5%, except beside narrow peaks and in dips. Those at the Fermi level are averaged over about 0.1 eV, so beside a steep edge they take in its tail.", "The rest of the states lies in shells that aren't named, such as most elements' outer s, or in no orbital, as between the atoms. Most metals' empty p shells aren't projected on, so their neighbours' counts and shares take in part of that weight.", "The d shell of La is wide enough to take in part of the neighbours' states, so its weight in the filled states and at the Fermi level can be too high.", "The f shell of La is empty in the free atom, so its count is mixed in from other states, and its weight in the filled states and at the Fermi level depends much on the projection.", "The remaining notes are on the crystal's structure and ground state.", "r²SCAN+U can choose the wrong magnetic order, or give one to a crystal that really has none.", "A U can give moments to a compound with one d electron that really has none, as it does the metal SrVO₃, and VO₂, whose ions really pair."], "caution": "The crystal's structure or ground state is in some doubt; see the notes after the results.", "structure": {"cell": {"a": 13.599, "b": 5.757, "c": 15.194, "beta": 111.03}, "sites": [["La", "4i", 0.1081, 0, 0.815], ["La", "4i", 0.3888, 0, 0.8102], ["Ti", "2a", 0, 0, 0], ["Ti", "4i", 0.0953, 0, 0.3811], ["Ti", "4i", 0.4383, 0, 0.616], ["Ti", "8j", 0.1682, 0.2347, 0.6101], ["Si", "4i", 0.2407, 0, 0.1789], ["Si", "4i", 0.3689, 0, 0.0354], ["O", "4i", 0.0768, 0, 0.6339], ["O", "4i", 0.1158, 0, 0.1221], ["O", "4i", 0.2303, 0, 0.3804], ["O", "4i", 0.2798, 0, 0.6341], ["O", "4i", 0.2966, 0, 0.9265], ["O", "4i", 0.3039, 0, 0.1068], ["O", "4i", 0.4271, 0, 0.3851], ["O", "8j", 0.0382, 0.2511, 0.285], ["O", "8j", 0.0562, 0.2689, 0.9323], ["O", "8j", 0.1159, 0.2462, 0.4745], ["O", "8j", 0.2267, 0.2622, 0.76]], "relaxed_in": "r²SCAN+U (U = 1.4 eV on Ti)", "starting_structure": "a calculated one from the Materials Project"}, "values": {"filled_shells": {"La 5d": {"electrons_per_atom": 1.1, "centre_eV": -5.97, "lower_mark_eV": -8.0, "upper_mark_eV": -4.3}, "La 4f": {"electrons_per_atom": 0.2, "centre_eV": -4.95, "lower_mark_eV": -7.1, "upper_mark_eV": -3.4}, "Ti 3d": {"electrons_per_atom": 2.0, "centre_eV": -5.22, "lower_mark_eV": -7.2, "upper_mark_eV": -0.7}, "Si 3p": {"electrons_per_atom": 0.9, "centre_eV": -7.5, "lower_mark_eV": -9.8, "upper_mark_eV": -5.4}, "O 2p": {"electrons_per_atom": 5.0, "centre_eV": -5.49, "lower_mark_eV": -7.7, "upper_mark_eV": -3.8}}, "states_at_the_fermi_level_per_eV_per_atom": 0.04, "mean_states_per_eV_per_atom_in_ranges_from_the_fermi_level": {"−1.5 to 0 eV": 0.057, "−0.3 to 0 eV": 0.054, "0 to 0.3 eV": 0.038, "0 to 1.5 eV": 0.38}, "shares_at_the_fermi_level_percent": {"Ti 3d": 82, "O 2p": 13, "La 4f": 2, "La 5d": 1, "the rest": 2}, "states_at_the_fermi_level_per_eV_per_atom_of_its_element": {"La 5d": 0.007, "La 4f": 0.008, "Ti 3d": 0.17, "Si 3p": 0.0, "O 2p": 0.008}}, "ground_state": {"method": "r²SCAN+U", "program": "our DFT code", "energy_above_hull_meV_per_atom": 0, "magnetic_order": "ferromagnetic", "kind_of_order_is_decided_in_this_method": false}, "notes_on_the_results": {"notes": ["Within 1.5 eV of the Fermi level the density of states, per eV and atom and averaged over about 0.1 eV, is highest (0.85) at +1.15 eV. Unaveraged, it is under 0.002, as in a gap or a very light band, from about −3.04 to −1.34 eV.", "The remaining notes are on the crystal's structure and ground state.", "The magnetic order is undecided, since the lowest states are too close to rank with confidence.", "The electrons with a U may settle in several states, and this is the lowest that a search found in this cell.", "The ground state's Fermi level lies about 1.3 eV above a gap of about 1.8 eV, with 4 electrons between them for every 47 atoms.", "The crystal comes out as a metal with its U, which suits insulators: a U favours moments, and an order of charges or orbitals that would open a gap can be missed."]}, "run_times": {"this_property": ["Our DFT code, r²SCAN+U single point with density of states (47 atoms, 7×7×7 k-mesh, 13×13×13 k-mesh for the density of states, spin-polarised): 14 min on 32 vCPUs (AMD EPYC)."]}}